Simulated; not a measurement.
{"formula": "ScInF6", "space_group": "R-3", "property": "Seebeck coefficient against doping and temperature", "of": {"carriers": "electrons"}, "method": {"name": "Boltzmann equation at a constant relaxation time, on HSE06's bands with spin–orbit coupling, as our own script fitted them to its levels and r²SCAN's", "program": "The DFT code and BoltzTraP2 26.3.1", "known_error": "In our only tests with gaps over 1 eV in r²SCAN, on three oxides and TiCoSb, whose gaps reach 2.2 eV, it fell short of all 14 measured coefficients, typically by a third."}, "notes": ["BoltzTraP2 interpolated the bands from 91 k-points that symmetry leaves distinct, and misses further points near the edges by about 1 meV.", "Each mass is that of one parabolic band with as many electrons and the same conductivity or Seebeck coefficient.", "The values without an axis are for grains of all orientations side by side.", "While one sign of carrier conducts, the coefficient depends on how the relaxation time changes with energy, and not on its length. The second set of values has scattering in proportion to the density of states, which in doped crystals missed measurements by more, nearly always falling short, and sometimes had the wrong sign.", "Doping only moves the Fermi level in the static crystal's bands, which is crude at 10²¹ per cm³. Phonon drag and polarons are left out, and whether the crystal can be so doped or so heated isn't calculated.", "The remaining notes are on the crystal's structure and ground state.", "The gap of a halide in r²SCAN is typically 25 to 35% too narrow, by our tests."], "values": {"net_doping_per_cm3": [1e+18, 1e+19, 1e+20, 1e+21], "seebeck_coefficient_microvolt_per_K": {"300 K": [-443, -250, -91, -33], "600 K": [-535, -338, -157, -67], "900 K": [-595, -397, -210, -99]}, "seebeck_coefficient_with_scattering_by_density_of_states_microvolt_per_K": {"300 K": [-392, -203, -60, 33], "600 K": [-483, -287, -111, 23], "900 K": [-533, -336, -149, 5]}, "seebeck_coefficient_by_axis_microvolt_per_K": {"a": {"300 K": [-443, -250, -91, -32], "600 K": [-535, -338, -157, -66], "900 K": [-594, -397, -210, -97]}, "c": {"300 K": [-443, -250, -90, -35], "600 K": [-535, -338, -157, -70], "900 K": [-595, -398, -212, -102]}}, "conductivity_over_relaxation_time_1e18_per_ohm_m_s": {"300 K": [0.041, 0.4, 3.9, 29], "600 K": [0.039, 0.39, 3.7, 28], "900 K": [0.036, 0.36, 3.5, 26]}, "conductivity_over_relaxation_time_by_axis_1e18_per_ohm_m_s": {"a": {"300 K": [0.04, 0.4, 3.8, 28], "600 K": [0.038, 0.38, 3.7, 27], "900 K": [0.036, 0.36, 3.4, 25]}, "c": {"300 K": [0.042, 0.42, 4.0, 30], "600 K": [0.04, 0.4, 3.9, 29], "900 K": [0.037, 0.37, 3.6, 27]}}, "fermi_level_above_the_conduction_band_bottom_eV": {"300 K": [-0.07, 0.0, 0.11, 0.44], "600 K": [-0.19, -0.07, 0.09, 0.41], "900 K": [-0.34, -0.16, 0.05, 0.37]}, "conductivity_mass_in_electron_masses": {"300 K": [0.7, 0.7, 0.73, 0.98], "600 K": [0.73, 0.73, 0.75, 1.0], "900 K": [0.78, 0.78, 0.81, 1.1]}, "seebeck_mass_in_electron_masses": {"300 K": [0.68, 0.68, 0.69, 1.1], "600 K": [0.69, 0.69, 0.7, 1.1], "900 K": [0.73, 0.73, 0.76, 1.2]}, "highest_power_factor_over_relaxation_time_1e10_W_per_m_K2_s": {"300 K": 3.4, "600 K": 13, "900 K": 25}, "doping_at_that_power_factor_per_cm3": {"300 K": 5e+19, "600 K": 1e+21, "900 K": 1e+21}, "seebeck_coefficient_at_that_power_factor_microvolt_per_K": {"300 K": -131, "600 K": -67, "900 K": -99}, "with_a_coefficient_of_at_least_100_microvolt_per_K": {"highest_power_factor_over_relaxation_time_1e10_W_per_m_K2_s": {"600 K": 9.3, "900 K": 25}, "doping_at_that_power_factor_per_cm3": {"600 K": 1e+20, "900 K": 9e+20}, "seebeck_coefficient_at_that_power_factor_microvolt_per_K": {"600 K": -134, "900 K": -100}}, "gap_of_these_bands_eV": 8.36}, "structure": {"cell": {"a": 5.452, "c": 14.249}, "sites": [["Sc", "3a", 0, 0, 0], ["In", "3b", 0, 0, 0.5], ["F", "18f", 0.0052, 0.4027, 0.7487]], "relaxed_in": "r²SCAN", "starting_structure": "a calculated one, made by putting other elements into a structure from the Materials Project or the Crystallography Open Database and relaxing it with the learned potential PET-OMat"}, "ground_state": {"method": "r²SCAN", "program": "dft", "energy_above_hull_meV_per_atom": 1, "magnetic_order": "none"}, "notes_on_the_results": {"notes": ["The bands are r²SCAN's, corrected by a fit to HSE06's own levels at 53 k-points. Near the edges the fit misses a point that is left out of it by about 4 meV, on average.", "The bands have a gap of 8.36 eV, against a gap of 6.90 eV in r²SCAN with spin–orbit coupling.", "Within 0.3 eV of their bottom, the conduction bands have minima at Γ (one valley).", "The highest power factor is sought among the dopings of 10¹⁷ to 10²¹ per cm³ that give the coefficient the carriers' own sign, and leave the Fermi level within 0.5 eV of the gap. At 600 and 900 K it is still rising at one of those limits. At 600 and 900 K its coefficient is under 100 μV/K in size, so the carriers' own conduction of heat would leave a poor thermoelectric."]}, "run_times": {"this_property": ["r²SCAN+SOC single point with band energies, 2 runs (8 atoms, 98 k-points): 9 s (bands at 52 k-points) and 10 s (bands at 60 k-points) on 16 vCPUs (AMD EPYC).", "r²SCAN+SOC single point with band energies, 2 runs (8 atoms, 98 k-points): 10 s (bands at 10 k-points) and 15 s (bands at 3 k-points) on 4 vCPUs (Intel Xeon).", "Gaussian-process model of a hybrid's correction to the bands, 3 runs: 1 to 2 s each on 4 vCPUs (AMD EPYC), summing to 5 s.", "HSE06+SOC single point with band energies, 2 runs (8 atoms, 50 k-points, light settings): 49 s (bands at 19 k-points) and 54 s (bands at 24 k-points) on 16 vCPUs (AMD EPYC).", "BoltzTraP2, band interpolation and Boltzmann transport (8 atoms, 12 bands, 91 irreducible k-points): 12 s on 4 vCPUs (AMD EPYC).", "BoltzTraP2, band interpolation and search for valleys (8 atoms, 12 bands, 91 irreducible k-points): 4 s on 4 vCPUs (AMD EPYC).", "Together these used 36 vCPU-minutes."]}}